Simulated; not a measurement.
{"formula": "Zr6GaBi", "space_group": "Pm-3", "property": "Bader charges", "method": {"name": "r²SCAN, with Bader's analysis of the density", "program": "our DFT code", "known_error": "In our tests on over 100 crystals, our DFT code's and VASP's mean charges of an element differed by 0.01 e in the median, and by about 0.3 e at most, in perchlorates, where our DFT code's match a calculation with all the electrons."}, "notes": ["A Bader charge is not an oxidation state: in a salt it's usually smaller, and in an alloy it also counts how the atoms share the space.", "Our own script averages the atoms' charges, and gives any maximum of the density on a bond between two like atoms of a non-metal or metalloid to those atoms.", "Electrons between the atoms, as in an electride, count as an atom's unless the density has a maximum there.", "The values leave out spin–orbit coupling."], "caution": "The crystal's structure or ground state is in some doubt; see the notes after the results.", "structure": {"cell": {"a": 5.602}, "sites": [["Zr", "6f", 0.2433, 0, 0.5], ["Ga", "1a", 0, 0, 0], ["Bi", "1b", 0.5, 0.5, 0.5]], "relaxed_in": "r²SCAN", "starting_structure": "a calculated one from the Alexandria database"}, "values": {"mean_charges_e": {"Zr": 0.52, "Ga": -1.54, "Bi": -1.55}, "mean_basin_volumes_Å3": {"Zr": 19.9, "Ga": 25.8, "Bi": 30.8}}, "ground_state": {"method": "r²SCAN", "program": "our DFT code", "energy_above_hull_meV_per_atom": 114, "magnetic_order": "ferromagnetic"}, "notes_on_the_results": {"notes": ["The remaining notes are on the crystal's structure and ground state.", "DFT often gives a metal weak moments that the real one lacks, so this one's may not be real."]}, "run_times": {"this_property": ["Our DFT code, r²SCAN single point with Bader charges (8 atoms, 500 k-points, spin-polarised): 73 s on 4 vCPUs (Intel Xeon)."]}}